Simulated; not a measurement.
{"series": "Wet etching of Hf(OSiH₃)₂(OH)–OSiH₃, with 3 further water molecules", "what_changes": "the etchant", "about": "These values are gathered from the members' own records, and the series may have further members that aren't given here. A pair of members is compared in the methods that have both. The methods disagree on it if two put it in opposite orders, each by more than any stated margin, and it's otherwise too close to tell if one is within that margin. Signs are counted likewise. A percentage is null where the mean size is within the margin. Agreement between methods doesn't show that they're right.", "quantities": [{"quantity": "the free-energy barrier at 25 °C, in kJ/mol, as the largest rise from the separate reactants, their complex or an intermediate", "methods_and_checks": ["Each cluster is a free molecule, whose name gives the bond that breaks after a dash, or as atoms 1 and 2 of its SMILES, and one step's rate isn't a film's etch rate. The functionals' values are def2-TZVPD single points by PySCF 2.15.1, in SMD water unless another continuum is named, on B3LYP-D4's structures, which a learned potential proposed, and with B3LYP-D4's vibrations. Any CCSD(T) is Psi4 1.11's DLPNO, with MP2's correction to the basis limit and ωB97M-V's solvation. The separate reactants are the cluster alone, and the etchant with its waters, each at 1 mol/L but for water, which is pure. Every method's barrier is along the path whose top is the lowest found by ωB97M-V, though it may start from a minimum beside that path, and every method's highest free energy is on that same path, which needn't be the lowest by the other methods. These calculations missed their check against measurements. ωB97M-V's barriers are 13 kJ/mol (17%) off on average for molecules in water, and order 49 of 53 clearly different pairs rightly, but its differences are about as far off as the measured ones are large. Against films' etch rates it's 27 kJ/mol (30%) off for Si, Ge and their compounds, and 44 (54%) too low for metals' oxides. It orders only 24 of 35 clear pairs of films rightly, and wrongly makes nitride faster than silica in dilute HF, and Ge slower than Si in H₂O₂.", "A metal starts with at most four neighbours here, fewer than it has in many solids, and so may react far more easily than its film. Its levels include its uptake of water, which is taken to be fast, so they aren't like for like with a nonmetal's. It can take up only the case's own few waters, which it shares with any second metal, so it may still have too few.", {"for": ["OH⁻", "H₃O⁺ (hydrolysis)"], "about": "Water's own path also runs in such a bath, so a barrier above water's doesn't mean that this etchant slows the step."}, {"for": ["HF with H₃O⁺", "HCl"], "about": "The etchant's parts start together, and the cost of bringing them together from a dilute bath is left out."}], "members": [{"member": "water", "note": "Hydrolysis.", "ωB97M-V": 60.1, "PBE0-D3(BJ)": 50.1, "r²SCAN-D4": 55.2, "LC-ωPBE-D3(BJ)": 56.2, "ωB97M-V in C-PCM": 75.3}, {"member": "OH⁻", "note": "Hydrolysis.", "ωB97M-V": 61.2, "PBE0-D3(BJ)": 54.7, "r²SCAN-D4": 58.8, "LC-ωPBE-D3(BJ)": 56.9, "ωB97M-V in C-PCM": 71.1}, {"member": "H₃O⁺ (hydrolysis)", "note": "Hydrolysis.", "ωB97M-V": 56.3, "PBE0-D3(BJ)": 64.6, "r²SCAN-D4": 59.9, "LC-ωPBE-D3(BJ)": 57.8, "ωB97M-V in C-PCM": 49.1}, {"member": "HF", "note": "Binding first.", "ωB97M-V": 60.3, "PBE0-D3(BJ)": 64.7, "r²SCAN-D4": 59.9, "LC-ωPBE-D3(BJ)": 62.0, "ωB97M-V in C-PCM": 62.1}, {"member": "F⁻", "note": "Binding first.", "ωB97M-V": 63.5, "PBE0-D3(BJ)": 58.4, "r²SCAN-D4": 60.1, "LC-ωPBE-D3(BJ)": 62.4, "ωB97M-V in C-PCM": 76.6}, {"member": "HF₂⁻", "note": "Binding first.", "ωB97M-V": 63.9, "PBE0-D3(BJ)": 58.2, "r²SCAN-D4": 59.1, "LC-ωPBE-D3(BJ)": 65.0, "ωB97M-V in C-PCM": 75.2}, {"member": "HF with H₃O⁺", "note": "Binding first. Its zero leaves out the coming together of HF and H₃O⁺ from a dilute bath, whose free energy is +21 kJ/mol by ωB97M-V at 1 mol/L, from three waters round each.", "ωB97M-V": 29.0, "PBE0-D3(BJ)": 37.2, "r²SCAN-D4": 33.1, "LC-ωPBE-D3(BJ)": 34.3, "ωB97M-V in C-PCM": 29.9}, {"member": "H₃PO₄", "note": "Binding first.", "ωB97M-V": 57.0, "PBE0-D3(BJ)": 61.4, "r²SCAN-D4": 56.1, "LC-ωPBE-D3(BJ)": 59.2, "ωB97M-V in C-PCM": 64.6}, {"member": "HCl", "note": "Binding first. Its zero leaves out the coming together of Cl⁻ and H₃O⁺ from a dilute bath, whose free energy is +22 kJ/mol by ωB97M-V at 1 mol/L, from three waters round each.", "ωB97M-V": 62.4, "PBE0-D3(BJ)": 74.5, "r²SCAN-D4": 71.3, "LC-ωPBE-D3(BJ)": 66.4, "ωB97M-V in C-PCM": 60.2}, {"member": "H₂O₂, keeping its O–O bond", "note": "Binding first.", "ωB97M-V": 56.1, "PBE0-D3(BJ)": 51.1, "r²SCAN-D4": 50.4, "LC-ωPBE-D3(BJ)": 52.3, "ωB97M-V in C-PCM": 68.3}], "agreement": {"margin": 4.0, "all methods": {"on_each_member's_sign": {"agree": 10, "disagree": 0}, "on_each_pair's_order": {"agree": 12, "disagree": 19, "too_close_to_tell": 14}}, "PBE0-D3(BJ) against ωB97M-V": {"on_each_member's_sign": {"agree": 10, "disagree": 0}, "on_each_pair's_order": {"agree": 15, "disagree": 4, "too_close_to_tell": 26}, "mean_difference": 0.51, "mean_absolute_difference_as_percent_of_the_mean_size": 12.2, "mean_absolute_difference_in_changes_between_members_as_percent_of_their_mean_size": 100.2}, "r²SCAN-D4 against ωB97M-V": {"on_each_member's_sign": {"agree": 10, "disagree": 0}, "on_each_pair's_order": {"agree": 16, "disagree": 0, "too_close_to_tell": 29}, "mean_difference": -0.59, "mean_absolute_difference_as_percent_of_the_mean_size": 6.9, "mean_absolute_difference_in_changes_between_members_as_percent_of_their_mean_size": 60.3}, "LC-ωPBE-D3(BJ) against ωB97M-V": {"on_each_member's_sign": {"agree": 10, "disagree": 0}, "on_each_pair's_order": {"agree": 19, "disagree": 0, "too_close_to_tell": 26}, "mean_difference": 0.27, "mean_absolute_difference_as_percent_of_the_mean_size": 5.1, "mean_absolute_difference_in_changes_between_members_as_percent_of_their_mean_size": 44.1}, "ωB97M-V in C-PCM against ωB97M-V": {"on_each_member's_sign": {"agree": 10, "disagree": 0}, "on_each_pair's_order": {"agree": 18, "disagree": 3, "too_close_to_tell": 24}, "mean_difference": 6.26, "mean_absolute_difference_as_percent_of_the_mean_size": 14.3, "mean_absolute_difference_in_changes_between_members_as_percent_of_their_mean_size": 96.8}}}, {"quantity": "the path's highest free energy above the separate reactants at 25 °C, in kJ/mol", "methods_and_checks": ["Each cluster is a free molecule, whose name gives the bond that breaks after a dash, or as atoms 1 and 2 of its SMILES, and one step's rate isn't a film's etch rate. The functionals' values are def2-TZVPD single points by PySCF 2.15.1, in SMD water unless another continuum is named, on B3LYP-D4's structures, which a learned potential proposed, and with B3LYP-D4's vibrations. Any CCSD(T) is Psi4 1.11's DLPNO, with MP2's correction to the basis limit and ωB97M-V's solvation. The separate reactants are the cluster alone, and the etchant with its waters, each at 1 mol/L but for water, which is pure. Every method's barrier is along the path whose top is the lowest found by ωB97M-V, though it may start from a minimum beside that path, and every method's highest free energy is on that same path, which needn't be the lowest by the other methods. These calculations missed their check against measurements. ωB97M-V's barriers are 13 kJ/mol (17%) off on average for molecules in water, and order 49 of 53 clearly different pairs rightly, but its differences are about as far off as the measured ones are large. Against films' etch rates it's 27 kJ/mol (30%) off for Si, Ge and their compounds, and 44 (54%) too low for metals' oxides. It orders only 24 of 35 clear pairs of films rightly, and wrongly makes nitride faster than silica in dilute HF, and Ge slower than Si in H₂O₂.", "A metal starts with at most four neighbours here, fewer than it has in many solids, and so may react far more easily than its film. Its levels include its uptake of water, which is taken to be fast, so they aren't like for like with a nonmetal's. It can take up only the case's own few waters, which it shares with any second metal, so it may still have too few.", {"for": ["OH⁻", "H₃O⁺ (hydrolysis)"], "about": "Water's own path also runs in such a bath, so a barrier above water's doesn't mean that this etchant slows the step."}, {"for": ["HF with H₃O⁺", "HCl"], "about": "The etchant's parts start together, and the cost of bringing them together from a dilute bath is left out."}], "members": [{"member": "water", "ωB97M-V": 15.6, "PBE0-D3(BJ)": 19.0, "r²SCAN-D4": 11.9, "LC-ωPBE-D3(BJ)": 14.0, "ωB97M-V in C-PCM": 11.5}, {"member": "OH⁻", "ωB97M-V": -26.6, "PBE0-D3(BJ)": -14.2, "r²SCAN-D4": -24.6, "LC-ωPBE-D3(BJ)": -21.4, "ωB97M-V in C-PCM": -47.3}, {"member": "H₃O⁺ (hydrolysis)", "ωB97M-V": -12.3, "PBE0-D3(BJ)": 11.3, "r²SCAN-D4": 0.0, "LC-ωPBE-D3(BJ)": -3.7, "ωB97M-V in C-PCM": -28.5}, {"member": "HF", "ωB97M-V": -14.1, "PBE0-D3(BJ)": 5.1, "r²SCAN-D4": -13.2, "LC-ωPBE-D3(BJ)": -8.3, "ωB97M-V in C-PCM": -27.1}, {"member": "F⁻", "ωB97M-V": -4.0, "PBE0-D3(BJ)": 16.7, "r²SCAN-D4": -6.2, "LC-ωPBE-D3(BJ)": 8.1, "ωB97M-V in C-PCM": -31.6}, {"member": "HF₂⁻", "ωB97M-V": 1.8, "PBE0-D3(BJ)": 14.1, "r²SCAN-D4": -5.1, "LC-ωPBE-D3(BJ)": 5.4, "ωB97M-V in C-PCM": -28.9}, {"member": "HF with H₃O⁺", "ωB97M-V": -45.4, "PBE0-D3(BJ)": -21.0, "r²SCAN-D4": -32.9, "LC-ωPBE-D3(BJ)": -36.8, "ωB97M-V in C-PCM": -63.7}, {"member": "H₃PO₄", "ωB97M-V": -22.6, "PBE0-D3(BJ)": -7.6, "r²SCAN-D4": -20.5, "LC-ωPBE-D3(BJ)": -20.3, "ωB97M-V in C-PCM": -33.9}, {"member": "HCl", "ωB97M-V": -23.3, "PBE0-D3(BJ)": 4.5, "r²SCAN-D4": -5.1, "LC-ωPBE-D3(BJ)": -15.5, "ωB97M-V in C-PCM": -50.8}, {"member": "H₂O₂, keeping its O–O bond", "ωB97M-V": 9.2, "PBE0-D3(BJ)": 18.1, "r²SCAN-D4": -1.3, "LC-ωPBE-D3(BJ)": 11.4, "ωB97M-V in C-PCM": 2.0}], "agreement": {"margin": 4.0, "all methods": {"on_each_member's_sign": {"agree": 4, "disagree": 5, "too_close_to_tell": 1}, "on_each_pair's_order": {"agree": 26, "disagree": 5, "too_close_to_tell": 14}}, "PBE0-D3(BJ) against ωB97M-V": {"on_each_member's_sign": {"agree": 5, "disagree": 3, "too_close_to_tell": 2}, "on_each_pair's_order": {"agree": 34, "disagree": 0, "too_close_to_tell": 11}, "mean_difference": 16.8, "mean_absolute_difference_as_percent_of_the_mean_size": 95.9, "mean_absolute_difference_in_changes_between_members_as_percent_of_their_mean_size": 42.1}, "r²SCAN-D4 against ωB97M-V": {"on_each_member's_sign": {"agree": 6, "disagree": 0, "too_close_to_tell": 4}, "on_each_pair's_order": {"agree": 32, "disagree": 3, "too_close_to_tell": 10}, "mean_difference": 2.47, "mean_absolute_difference_as_percent_of_the_mean_size": 40.8, "mean_absolute_difference_in_changes_between_members_as_percent_of_their_mean_size": 49.7}, "LC-ωPBE-D3(BJ) against ωB97M-V": {"on_each_member's_sign": {"agree": 7, "disagree": 0, "too_close_to_tell": 3}, "on_each_pair's_order": {"agree": 38, "disagree": 0, "too_close_to_tell": 7}, "mean_difference": 5.46, "mean_absolute_difference_as_percent_of_the_mean_size": 33.0, "mean_absolute_difference_in_changes_between_members_as_percent_of_their_mean_size": 21.7}, "ωB97M-V in C-PCM against ωB97M-V": {"on_each_member's_sign": {"agree": 7, "disagree": 0, "too_close_to_tell": 3}, "on_each_pair's_order": {"agree": 35, "disagree": 1, "too_close_to_tell": 9}, "mean_difference": -17.7, "mean_absolute_difference_as_percent_of_the_mean_size": 101.0, "mean_absolute_difference_in_changes_between_members_as_percent_of_their_mean_size": 49.7}}}, {"quantity": "the free energy of the whole reaction with the neutral reagent, between separate molecules with no explicit water at 25 °C, in kJ/mol", "methods_and_checks": ["Each cluster is a free molecule, whose name gives the bond that breaks after a dash, or as atoms 1 and 2 of its SMILES, and one step's rate isn't a film's etch rate. The functionals' values are def2-TZVPD single points by PySCF 2.15.1, in SMD water unless another continuum is named, on B3LYP-D4's structures, which a learned potential proposed, and with B3LYP-D4's vibrations. Any CCSD(T) is Psi4 1.11's DLPNO, with MP2's correction to the basis limit and ωB97M-V's solvation. The separate reactants are the cluster alone, and the etchant with its waters, each at 1 mol/L but for water, which is pure.", "Against eight measured equilibria, ωB97M-V's net reactions are 28 kJ/mol (109%) too favourable for the four in which HF replaces a borate's OH, and 6 (47%) off on average for the rest.", {"for": ["HF"], "about": "Against the NBS tables (Wagman et al., J. Phys. Chem. Ref. Data 11, Suppl. 2, 1982), ωB97M-V in SMD hydrates a lone HF 14 kJ/mol (43%) too weakly, and a water 4 kJ/mol (16%) too strongly, which by itself makes the side with HF too high."}], "members": [{"member": "water", "ωB97M-V": 14.5, "PBE0-D3(BJ)": 15.2, "r²SCAN-D4": 14.0, "LC-ωPBE-D3(BJ)": 16.1, "CCSD(T)": 17.8, "ωB97M-V in C-PCM": 15.4}, {"member": "HF", "ωB97M-V": -35.5, "PBE0-D3(BJ)": -33.9, "r²SCAN-D4": -37.7, "LC-ωPBE-D3(BJ)": -36.6, "CCSD(T)": -31.3, "ωB97M-V in C-PCM": -28.4}, {"member": "H₃PO₄", "ωB97M-V": -4.2, "PBE0-D3(BJ)": -5.9, "r²SCAN-D4": -1.9, "LC-ωPBE-D3(BJ)": -7.8, "CCSD(T)": -4.0, "ωB97M-V in C-PCM": 10.6}, {"member": "HCl", "ωB97M-V": -19.6, "PBE0-D3(BJ)": -23.3, "r²SCAN-D4": -21.2, "LC-ωPBE-D3(BJ)": -16.8, "CCSD(T)": -17.1, "ωB97M-V in C-PCM": -17.0}, {"member": "H₂O₂, keeping its O–O bond", "ωB97M-V": 12.3, "PBE0-D3(BJ)": 15.6, "r²SCAN-D4": 6.6, "LC-ωPBE-D3(BJ)": 18.0, "CCSD(T)": 10.5, "ωB97M-V in C-PCM": 11.5}], "agreement": {"margin": 4.0, "all methods": {"on_each_member's_sign": {"agree": 4, "disagree": 1}, "on_each_pair's_order": {"agree": 8, "disagree": 0, "too_close_to_tell": 2}}, "PBE0-D3(BJ) against ωB97M-V": {"on_each_member's_sign": {"agree": 5, "disagree": 0}, "on_each_pair's_order": {"agree": 9, "disagree": 0, "too_close_to_tell": 1}, "mean_difference": 0.04, "mean_absolute_difference_as_percent_of_the_mean_size": 12.8, "mean_absolute_difference_in_changes_between_members_as_percent_of_their_mean_size": 13.1}, "r²SCAN-D4 against ωB97M-V": {"on_each_member's_sign": {"agree": 4, "disagree": 0, "too_close_to_tell": 1}, "on_each_pair's_order": {"agree": 9, "disagree": 0, "too_close_to_tell": 1}, "mean_difference": -1.54, "mean_absolute_difference_as_percent_of_the_mean_size": 14.3, "mean_absolute_difference_in_changes_between_members_as_percent_of_their_mean_size": 13.4}, "LC-ωPBE-D3(BJ) against ωB97M-V": {"on_each_member's_sign": {"agree": 5, "disagree": 0}, "on_each_pair's_order": {"agree": 9, "disagree": 0, "too_close_to_tell": 1}, "mean_difference": 1.08, "mean_absolute_difference_as_percent_of_the_mean_size": 17.2, "mean_absolute_difference_in_changes_between_members_as_percent_of_their_mean_size": 17.1}, "CCSD(T) against ωB97M-V": {"on_each_member's_sign": {"agree": 4, "disagree": 0, "too_close_to_tell": 1}, "on_each_pair's_order": {"agree": 9, "disagree": 0, "too_close_to_tell": 1}, "mean_difference": 1.68, "mean_absolute_difference_as_percent_of_the_mean_size": 13.9, "mean_absolute_difference_in_changes_between_members_as_percent_of_their_mean_size": 11.4}, "ωB97M-V in C-PCM against ωB97M-V": {"on_each_member's_sign": {"agree": 4, "disagree": 1}, "on_each_pair's_order": {"agree": 8, "disagree": 0, "too_close_to_tell": 2}, "mean_difference": 4.92, "mean_absolute_difference_as_percent_of_the_mean_size": 30.4, "mean_absolute_difference_in_changes_between_members_as_percent_of_their_mean_size": 28.4}}}]}